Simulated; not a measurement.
{"formula": "PdCu2Au", "space_group": "Pmmn", "property": "electric field gradients and quadrupole couplings", "method": {"name": "r²SCAN", "program": "our DFT code", "known_error": "These runs use's own PAW data, which differ from the ground state's."}, "notes": ["The gradients are for atoms at rest. Vzz is the tensor's principal value of largest size. A coupling is the size of eQVzz/h, for the isotope's tabulated quadrupole moment Q (Stone, IAEA, INDC(NDS)-0833, 2021).", "Spin–orbit coupling is left out, which can move the gradients at and beside Au. In our tests it moved some heavy elements' by next to nothing, and Bi's in Bi₂Se₃ by over half."], "caution": "Some of these results are doubtful; see the notes after them.", "structure": {"origin_choice": 2, "cell": {"a": 4.383, "b": 5.729, "c": 4.405}, "sites": [["Pd", "2a", 0.25, 0.25, 0.2206], ["Cu", "4e", 0.25, 0, 0.7165], ["Au", "2b", 0.25, 0.75, 0.22]], "relaxed_in": "r²SCAN", "starting_structure": "a calculated one from the Open Quantum Materials Database"}, "values": {"sites": {"Pd": {"Vzz_1e21_V_per_m2": -1.2, "asymmetry": 0.35, "isotope": "105Pd", "quadrupole_coupling_size_MHz": 19.1, "highest_NQR_line_MHz": 5.59}, "Cu": {"Vzz_1e21_V_per_m2": null}, "Au": {"Vzz_1e21_V_per_m2": -5.11, "asymmetry": 0.19, "Vzz_axis": "along b (towards a neighbouring Pd)", "isotope": "197Au", "quadrupole_coupling_size_MHz": 67.5, "highest_NQR_line_MHz": 34.0}}}, "ground_state": {"method": "r²SCAN", "program": "our DFT code", "energy_above_hull_meV_per_atom": 13, "magnetic_order": "none"}, "notes_on_the_results": {"notes": ["In 10²¹ V/m², Vzz comes out as +0.15 (asymmetry 0.12) at Cu. That isn't given as a value, since it changes much with the k-points.", "By Löwdin's projections in our DFT code, Au's d orbitals hold 9.75 electrons, and dxy + dx²−y² − (dxz + dyz)/2 − dz² is +0.01, with z along the axis of Vzz. These counts move charge from anions to cations, so they compare only between sites with like neighbours, and to about 0.03 electron. A positive imbalance makes Vzz more positive, but uneven p orbitals, which aren't counted, often outweigh it.", "The gradient at Pd is what is left of large parts that cancel. In our repeats of gradients over 0.3 × 10²¹ V/m² that passed our other checks, our DFT code's and VASP's sizes differed by over a quarter at 3 of 36 sites of Pd.", "The gradient at Au is less sure than the known error says. Those of linear gold(I) were 11 to 38% too small, and those of square-planar gold(III) up to 1.9 mm/s off, most of all where the measured one is near zero.", "At Pd, a coarser mesh of k-points may change the gradient by up to a quarter, or by 0.04 × 10²¹ V/m² where it is small.", "The remaining notes are on the crystal's structure and ground state.", "The crystal lies 13 meV per atom above another structure of this formula, one from OQMD in space group I4/mmm."]}, "run_times": {"this_property": ["Our DFT code, r²SCAN single point with electric field gradients (8 atoms, 3,380 k-points): 2.3 min on 4 vCPUs (Intel Xeon).", "Our DFT code, r²SCAN single point with electric field gradients on a coarser k-mesh as a check (8 atoms, 1,600 k-points): 49 s on 4 vCPUs (Intel Xeon).", "Our DFT code, r²SCAN single point (8 atoms, 768 k-points): 54 s on 4 vCPUs (Intel Xeon).", "Together these used 16 vCPU-minutes."]}}